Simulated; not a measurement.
{"formula": "Ca3Ga2GeSi", "space_group": "Imm2", "property": "band gap", "method": {"name": "HSE06, without phonons or spin–orbit coupling", "program": "dft", "known_error": "In our tests HSE06 closed several narrow gaps, of up to 0.3 eV, and an optical one of 0.75 eV. A zero can also be false where the real crystal has a lower symmetry."}, "values": {"band_gap_eV": 0.0}, "structure": {"cell": {"a": 4.057, "b": 4.506, "c": 18.191}, "sites": [["Ca", "2a", 0, 0, 0], ["Ca", "2a", 0, 0, 0.3683], ["Ca", "2b", 0, 0.5, 0.6832], ["Ga", "2b", 0, 0.5, 0.117], ["Ga", "2b", 0, 0.5, 0.2495], ["Ge", "2a", 0, 0, 0.8285], ["Si", "2a", 0, 0, 0.5417]], "relaxed_in": "r²SCAN", "starting_structure": "a calculated one from the Open Quantum Materials Database"}, "ground_state": {"method": "r²SCAN", "program": "dft", "energy_above_hull_meV_per_atom": 0, "band_gap_eV": 0.0, "magnetic_order": "none"}, "run_times": {"this_property": ["HSE06 single point with band energies (7 atoms, 144 k-points, bands at 7 k-points): 27 s on 16 vCPUs (AMD EPYC)."]}}